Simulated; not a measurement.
{"formula": "Cu2SiS3", "space_group": "Fdd2", "property": "elastic stiffness", "method": {"name": "r²SCAN, from the stresses under strains of about 1% with the atoms relaxed, at 0 K", "program": "dft", "known_error": "In our tests of r²SCAN on semiconductors and insulators without moments, the bulk modulus was typically 6% from the measured one (167 crystals), and the shear modulus 4%, mostly too high (57)."}, "notes": ["The constants are the independent ones, in Voigt's notation, with x along a and y in the plane of a and b.", "The first three moduli are a polycrystal's, as Hill's means of Reuss's and Voigt's bounds, and they give the sound speeds and the Debye temperature. The hydrostatic bulk modulus is a single crystal's, in the limit of zero pressure. The minimum conductivity is Cahill's estimate of what vibrations alone would carry in the same solid fully disordered, at high temperature, and isn't the crystal's.", "An elastically stable crystal can still have unstable vibrations.", "The remaining notes are on the crystal's structure and ground state.", "r²SCAN puts Cu's and Ag's filled d levels too high, so such a compound's gap is typically 0.6 to 1.1 eV too narrow, and can close."], "structure": {"cell": {"a": 7.361, "b": 22.199, "c": 10.246}, "sites": [["Cu", "8a", 0, 0, 0], ["Cu", "8a", 0, 0, 0.4956], ["Cu", "16b", 0.0045, 0.1707, 0.4965], ["Si", "16b", 0.0182, 0.3338, 0.4975], ["S", "16b", 0.0034, 0.2429, 0.8784], ["S", "16b", 0.0082, 0.0852, 0.3734], ["S", "16b", 0.0122, 0.4145, 0.368]], "relaxed_in": "r²SCAN", "starting_structure": "a calculated one from the Alexandria database"}, "values": {"bulk_modulus_GPa": 88.2, "shear_modulus_GPa": 38.8, "young_modulus_GPa": 102, "poisson_ratio": 0.31, "elastically_stable": true, "elastic_constants_GPa": {"C11": 144, "C12": 42.2, "C13": 72.6, "C22": 155, "C23": 71.7, "C33": 123, "C44": 50.8, "C55": 53.0, "C66": 24.9}, "density_g_per_cm3": 3.99, "hydrostatic_bulk_modulus_GPa": 88.2, "bulk_modulus_bounds_GPa": [88.2, 88.2], "shear_modulus_bounds_GPa": [36.3, 41.4], "universal_anisotropy_index": 0.71, "bulk_over_shear_modulus": 2.27, "young_moduli_along_x_y_z_GPa": [101, 113, 68.2], "linear_compressibilities_along_x_y_z_per_TPa": [4.05, 3.7, 3.59], "longitudinal_sound_speed_km_per_s": 5.92, "transverse_sound_speed_km_per_s": 3.12, "mean_sound_speed_km_per_s": 3.49, "debye_temperature_K": 400, "minimum_lattice_thermal_conductivity_W_per_m_K": 1.0}, "measured": ["Measured on Cu2SiS3 (wurtzite, P63mc): density 3.81 g/cm³ (high-temperature modification).", "Measured on Cu2SiS3 (tetragonal): density 3.63 g/cm³ (300 K, low-temperature allotrope).", "Measured on Cu2SiS3 (hexagonal (wurtzite), P63mc): density 3.89 g/cm³ (X-ray density from lattice parameters)."], "ground_state": {"method": "r²SCAN", "program": "dft", "energy_above_hull_meV_per_atom": 10, "magnetic_order": "none"}, "run_times": {"this_property": ["r²SCAN relaxation in a fixed cell for the elastic constants, 7 runs (24 atoms, 48 k-points): from 16 s (3 steps) to 34 s (5 steps) on 16 vCPUs, summing to 2.6 min."]}}